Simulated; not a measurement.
{"formula": "Ba4SnTe5", "space_group": "I4/mmm", "property": "relaxed structure and formation energy", "method": {"name": "r²SCAN+rVV10", "program": "dft"}, "notes": ["A learned potential took the relaxation's first steps, and DFT finished it. No distortion of lower symmetry was looked for, except any that an order of spins or orbitals brings, so the crystal may be unstable against one.", "The values with spin–orbit coupling rest on a further run, with no atom moved. All the others leave it out.", "The hull is built from a list of measured and predicted phases of these elements, in the same method. Most of those were relaxed by a learned potential and then loosely by DFT, which in a few left the potential's cell as it was.", "A label such as Ba1 counts that element's sites, in the structure's order.", "The formation energy is relative to bcc Ba, grey Sn and trigonal Te.", "Without spin–orbit coupling, a narrow gap in r²SCAN+rVV10 of a compound of Sb, Te, Hg or Tl can be too wide as well as too narrow.", "With spin–orbit coupling a gap in r²SCAN+rVV10 is usually too narrow, so it needn't be nearer the real one than the gap without."], "values": {"formation_energy_eV_per_atom": -1.699, "energy_above_hull_meV_per_atom": 48, "cohesive_energy_eV_per_atom": 4.19, "band_gap_eV": 1.18, "gap_is_direct": true, "least_direct_gap_eV": 1.18, "density_g_per_cm3": 5.27, "volume_Å3_per_atom": 41.14, "magnetic_order": "none", "formation_energy_with_spin_orbit_eV_per_atom": -1.692, "band_gap_with_spin_orbit_eV": 1.04, "least_direct_gap_with_spin_orbit_eV": 1.04, "dimensions_of_bonding": 3, "is_polar": false, "nearest_neighbours_Å": {"Sn–Te": 3.29, "Ba–Te": 3.37}, "neighbours": {"Ba1": "6 Te (4 at 3.45, 1 at 3.51 and 1 at 3.56 Å) [BaTe₆ octahedron]", "Ba2": "6 Te (1 at 3.37, 4 at 3.45 and 1 at 3.52 Å) [BaTe₆ octahedron]", "Sn": "6 Te (2 at 3.29 and 4 at 3.45 Å) [SnTe₆ octahedron]", "Te1": "2 Ba at 3.37 Å and 4 Sn at 3.45 Å", "Te2": "1 Sn at 3.29 Å and 5 Ba (4 at 3.45 and 1 at 3.56 Å)", "Te3": "6 Ba (4 at 3.45, 1 at 3.51 and 1 at 3.52 Å)"}, "lowest_mixture_of_other_formulas": [{"formula": "BaTe", "space_group": "Fm-3m", "share_of_atoms": 0.8, "formation_energy_eV_per_atom": -2.114, "structure_is_from": "the Materials Project"}, {"formula": "SnTe", "space_group": "Fm-3m", "share_of_atoms": 0.2, "formation_energy_eV_per_atom": -0.283, "structure_is_from": "the Materials Project"}], "energy_above_that_mixture_meV_per_atom": 48}, "structure": {"cell": {"a": 4.884, "c": 34.498}, "sites": [["Ba", "4e", 0, 0, 0.1985], ["Ba", "4e", 0, 0, 0.4023], ["Sn", "2a", 0, 0, 0], ["Te", "2b", 0, 0, 0.5], ["Te", "4e", 0, 0, 0.0953], ["Te", "4e", 0, 0, 0.3003]], "relaxed_in": "r²SCAN+rVV10", "before_relaxation": {"source": "a calculated one from the Alexandria database", "space_group": "I4/mmm", "cell": {"a": 4.934, "c": 34.875}, "sites": [["Ba", "4e", 0, 0, 0.1986], ["Ba", "4e", 0, 0, 0.4024], ["Sn", "2a", 0, 0, 0], ["Te", "2b", 0, 0, 0.5], ["Te", "4e", 0, 0, 0.0951], ["Te", "4e", 0, 0, 0.3003]]}}, "notes_on_the_results": {"notes": ["Through its 6 Te, Ba1 shares edges with 12 Ba, and corners with 5 Ba (Ba–Te–Ba 179 to 180°) and 1 Sn. Through its 6 Te, Ba2 shares edges with 8 Ba and 4 Sn, and corners with 6 Ba (Ba–Te–Ba 177 to 180°). Through its 6 Te, Sn shares edges with 8 Ba and 4 Sn, and corners with 2 Ba and 4 Sn (Sn–Te–Sn 180°).", "Another structure of this formula, one from Alexandria in space group I4, lies 14 meV per atom below the crystal. That structure has a formation energy of −1.713 eV per atom and 41.4 Å³ per atom, and is listed with 10 atoms in its primitive cell. On its own mesh of k-points, that structure's gap is 2.0 eV in r²SCAN+rVV10.", "No moments survive from a start with parallel spins.", "The band gap is direct, at the zone-boundary point k = (0.5, 0, 0.5). Here k is in the reciprocal axes of the conventional cell."], "on_the_method": {"known_error": "On compounds with a large volume per atom in our tests, it missed measured formation enthalpies by 0.06 eV per atom and volumes by 1.7% on average. Its competing phases and elements may have used any of our builds. Put on one zero, their energies agreed within 0.13 meV per atom in nine of ten, but about one magnetic run in fifty ended in another state."}}, "run_times": {"relaxation_and_ground_state": ["The learned potential PET-MAD, first guess at the structure, which DFT may not use (10 atoms): 11 s on 4 vCPUs (AMD EPYC).", "r²SCAN+rVV10 single point, 2 runs (10 atoms, 25 k-points): 7 s and 14 s (spin-polarised) on 4 vCPUs (AMD EPYC).", "r²SCAN+rVV10 relaxation (10 atoms, 25 k-points, 6 steps): 19 s on 4 vCPUs (AMD EPYC).", "r²SCAN+rVV10 relaxation (10 atoms, 128 k-points, 2 steps): 9 s on 16 vCPUs (AMD EPYC).", "r²SCAN+rVV10 single point with band energies, 6 runs (10 atoms, 25 k-points): from 11 s (bands at 10 k-points) to 17 s (bands at 31 k-points) on 4 vCPUs (AMD EPYC), summing to 82 s.", "r²SCAN+rVV10+SOC single point with band energies, 2 runs (10 atoms, 25 k-points): 9 s (bands at 6 k-points) and 14 s (with a search for the band edges over many further k-points) on 16 vCPUs (AMD EPYC).", "Together these used 17 vCPU-minutes."]}}